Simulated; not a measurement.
{"formula": "RbPdH2", "space_group": "Cmcm", "property": "band gap", "method": {"name": "HSE06, without phonons or spin–orbit coupling", "program": "dft", "known_error": "In our tests HSE06 closed several narrow gaps, of up to 0.3 eV, and an optical one of 0.75 eV. A zero can also be false where the real crystal has a lower symmetry."}, "values": {"band_gap_eV": 0.0}, "structure": {"cell": {"a": 5.456, "b": 10.971, "c": 5.431}, "sites": [["Rb", "4c", 0, 0.157, 0.25], ["Pd", "4c", 0, 0.4922, 0.25], ["H", "8f", 0, 0.3978, 0.5067]], "relaxed_in": "r²SCAN", "starting_structure": "a guess, made by putting other elements into another crystal's structure, and relaxing or resizing it with learned potentials"}, "ground_state": {"method": "r²SCAN", "program": "dft", "energy_above_hull_meV_per_atom": 0, "band_gap_eV": 0.0, "magnetic_order": "none"}, "notes_on_the_results": {"notes": ["The valence and conduction bands overlap, by at least 0.67 eV."]}, "run_times": {"this_property": ["HSE06 single point with band energies (8 atoms, 90 k-points, bands at 8 k-points): 10 s on 16 vCPUs (AMD EPYC).", "HSE06 single point (8 atoms, 90 k-points): 8 s on 16 vCPUs (AMD EPYC).", "Together these used 4.8 vCPU-minutes."]}}